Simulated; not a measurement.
{"film": "amorphous Ga–Zn oxide (Ga:Zn = 2:1)", "defect": "one H in an oxygen vacancy", "method": "Plane-wave PAW DFT in VASP 6.6.1, with the potentials In_d, Ga_d_GW, Zn, O and H, at 450 eV, in a periodic amorphous cell of about 72 metal atoms, made self-consistent at the one k-point (¼, ¼, ¼). Each run begins with a rough one in PBEsol, which in a charged cell gives a BRMIX warning, as it starts from neutral atoms. Every run is a single point at a structure that r²SCAN relaxed in our DFT code, in a cell that a learned potential had quenched. A defect's structure is a minimum from a search about one site. It needn't be the lowest there, nor its charge the stable one. The cell has one defect for about 100 O, and a uniform background cancels any charge. Its O are matched to the perfect film's by the least movement, which also names any vacant site, and a distance from the defect is from the nearest of that site and its H. r²SCAN and LAK are meta-GGAs, and HSE06 is a screened hybrid. A shift is a core electron's binding energy, as XPS sees it, less its element's mean in the perfect cell. An initial-state shift has no hole, and is that of the depth of r²SCAN's 1s level, for the metals too. A shift with the hole comes from the cost in total energy of taking an electron from one atom's O 1s, In 3d, Ga 2p or Zn 2p shell and out of the cell, while the valence electrons relax, without spin, and the atoms and the other core electrons are held. That cost less the 1s level's depth is set against its mean over eight O, or two atoms of that metal, drawn at random from the perfect cell, and the difference is added to the initial-state shift. A defect's cell is aligned with the perfect one on the levels of the half of the atoms that lie furthest from the defect. The atoms described are any hydroxyl's O, the nearest metal to any H on metal and, where electrons are trapped, the nearby metal or pair of metals whose spheres gain most s electrons in r²SCAN. Beside an H, those must also match the metals that hold the electrons in our DFT code. If that leaves no O or no metal, the most changed one is added, which is that within 4 Å whose 1s level the defect moves most, up or down. In, Ga and Zn count as bonded to O within 2.65, 2.35 and 2.5 Å, and to H within 2.45, 2.2 and 2.25, and H to O within 1.3.", "film's_making": "The film is modelled by 8 cubic, periodic and stoichiometric cells of 168 atoms, with no surface and no hydrogen of their own. A learned potential cooled each from a melt, at 10 K/ps from 1,900 to 700 K, at no pressure. r²SCAN relaxed the cells to zero pressure, though a cube keeps a shear stress of about 1 GPa, and aged them: it put a vacancy (neutral, and +2) or a proton at each O, or a hydride beside each metal atom, relaxed, undid that and relaxed again, and kept any form that was over 0.04 eV lower with no O–O or metal–metal bond. A wider search can still find lower ones. A sputtered or ALD film isn't made so, and its structure may differ.", "known_errors": "An initial-state shift can have the wrong sign beside a defect: in our first 450 or so defects, r²SCAN's hole added 0.4 to 1.0 eV at a hydroxyl, and took 0.3 to 1.0 eV from a metal with trapped electrons, 0.2 ± 0.1 from a hydride's metal and 0.1 ± 0.2 from an O beside a vacancy. Beside a charged defect that was alone, with no free carriers, the shifts would be roughly 0.2 eV higher for each positive charge and lower for each negative one, which can be 100% of them, and that isn't added. The few drawn atoms leave the zero of the shifts with a hole unsure by about 0.04 eV, or 8% of a shift of 0.5 eV. In five defects' cells, a cutoff of 600 eV or four k-points moved r²SCAN's shifts by at most 0.01 eV, or 2% of their mean size. Between gases, such shifts were within about 5% of those of PySCF with all electrons, though each metal had only two or three gases. No larger cell was tried, and no second code has repeated a film.", "lab_check": "Against hydroxyls' measured O 1s shifts in eight crystalline hydroxides and oxyhydroxides, r²SCAN's were 14% (0.16 eV) off on average, mostly too small, which passes our bar of 25%. LAK's and HSE06's were 12% off. In amorphous InGaZnO₄, ZnGa₂O₄ and ZnAl₂O₄, seven separations of O 1s from a metal's line, less the same in that metal's own oxide, were 92% (0.23 eV) off in r²SCAN, which misses that bar, though the sources themselves scatter by 0.1 to 0.3 eV. The shifts of metal–metal bonds in GaSe and InSe had the right sign and were 33% too small, but are too few for a test. No shift at a vacancy or a hydride was checked.", "series": "XPS shifts: single H atoms in oxygen vacancies in amorphous Ga–Zn oxide (Ga:Zn = 2:1)", "cell": {"name": "cell 1, site 127", "atoms_with_no_defect": "Ga48 Zn24 O96", "side_Å": 12.83, "film's_density_g/cm³": 5.08}, "charge": "+1", "hydrogen_is": "H on metal", "metals_about_the_vacant_site_in_the_perfect_film": "Ga2Zn", "atoms_within_4_Å_of_the_defect_or_described_below,_by_their_numbers_in_this_cell,_xyz_in_Å": "the vacant site: 0.24 0.52 -0.19; H 167: 0.00 0.00 0.00; Ga 28: -1.06 0.57 1.01; Zn 66: 0.99 -0.92 -1.30; O 125: 2.25 0.51 -1.24; Ga 7: 2.13 2.14 -0.53; O 150: -1.20 -1.40 -1.85; O 73: -1.33 2.43 0.77; O 80: 1.56 -0.98 2.02; O 163: -2.82 0.12 0.54; O 81: 0.76 3.13 -1.29; O 161: -0.63 0.76 2.77; O 88: -1.13 -2.55 1.00; Zn 63: -0.94 2.24 -2.44; O 137: 1.91 -2.36 -0.45; Ga 8: -2.76 -0.40 -1.29; O 157: -2.39 1.40 -1.63; Ga 38: 0.39 -2.43 2.03; Ga 29: -1.74 -2.86 -0.67; O 130: 2.51 2.85 1.12; Ga 14: 2.90 -1.74 0.97; Zn 56: -0.34 4.08 0.15; O 110: 1.14 -1.38 -3.21; Ga 43: -3.10 2.35 -0.03; Ga 33: -0.55 2.65 2.89; O 108: 0.45 2.27 -3.73", "atoms": [{"line": "O 1s of atom 125", "is": "the most changed O within 4 Å", "neighbours_(and_how_many_O_each_metal_has)": "Ga at 1.78 Å (4 O), Zn at 1.91 Å (4 O), Zn at 1.93 Å (4 O)", "from_the_defect_Å": 2.27, "in_the_perfect_film": "Ga at 1.82 Å (4 O), Zn at 1.88 Å (4 O), Zn at 1.97 Å (4 O)", "moved_from_there_Å": 0.4, "initial-state_shift_in_r²SCAN_eV": -0.23, "of_which_the_change_from_the_perfect_film_eV": 0.58, "shift_with_the_hole_eV": {"r²SCAN": -0.31, "LAK": -0.32, "HSE06": -0.33}}, {"line": "Ga 2p of atom 28", "is": "the nearest metal to an H on metal", "neighbours": "O at 1.82, 1.87 and 1.89 Å; H at 1.57 Å; nearest metal Ga at 2.85 Å", "from_the_defect_Å": 1.57, "in_the_perfect_film": "O at 1.81, 1.83, 1.85 and 1.89 Å; nearest metal Ga at 2.84 Å", "moved_from_there_Å": 0.14, "initial-state_shift_in_r²SCAN_eV": 0.16, "of_which_the_change_from_the_perfect_film_eV": 0.27, "shift_with_the_hole_eV": {"r²SCAN": -0.08, "LAK": -0.06, "HSE06": -0.07}}], "other_atoms_within_4_Å": {"columns": "the atom (and its neighbours), its distance from the defect in Å, its initial-state shift in r²SCAN, and the change in that from the perfect film, in eV", "rows": ["Zn 66 (4 O and 1 H, was 4 O) 1.88 0.17 0.57", "Ga 7 (4 O) 2.51 0.47 0.56", "O 150 (Ga3Zn, was Ga3) 2.61 0.96 0.06", "O 73 (Ga3Zn, was Ga2Zn) 2.65 -0.14 0.13", "O 80 (Ga2Zn) 2.74 -0.23 0.00", "O 163 (Ga3Zn, was Ga2Zn) 2.88 0.22 -0.10", "O 81 (Ga2Zn2) 2.88 0.59 0.27", "O 161 (Ga2Zn) 2.94 -0.04 -0.15", "O 88 (Ga2Zn) 2.96 0.20 0.09", "Zn 63 (4 O) 3.07 0.43 0.30", "O 137 (GaZn2) 3.07 -0.46 0.05", "Ga 8 (5 O, was 4 O) 3.07 0.28 -0.09", "O 157 (Ga2Zn) 3.13 -0.20 -0.15", "Ga 38 (4 O) 3.19 -0.24 -0.04", "Ga 29 (4 O) 3.41 0.32 0.06", "O 130 (Ga2Zn) 3.50 0.27 0.03", "Ga 14 (4 O) 3.52 -0.39 0.06", "Zn 56 (4 O) 3.62 0.22 0.00", "O 110 (Ga2Zn) 3.68 0.19 -0.11", "Ga 43 (6 O, was 5 O) 3.81 -0.02 0.07", "Ga 33 (5 O, was 4 O) 3.83 -0.23 -0.05", "O 108 (Ga2Zn) 3.95 -0.38 0.13"]}, "initial-state_shifts_in_r²SCAN_of_the_cell's_95_O": {"mean_change_from_the_perfect_film_of_the_13_within_4_Å_eV": 0.06, "greatest_eV": {"here": 0.96, "at_the_same_sites_in_the_perfect_film": 0.99}, "number_over_+0.8_eV": {"here": 4, "at_the_same_sites_in_the_perfect_film": 5}}, "rough_addition_to_the_shifts_beside_the_defect_if_it_were_alone,_with_no_background_or_free_carriers,_as_a_point_charge_in_the_film's_calculated_static_permittivity_eV": 0.25, "mean_seconds_for_one_hole_on_16_vCPUs,_with_the_last_two_starting_from_r²SCAN's_orbitals": {"the start in PBEsol": 208, "r²SCAN": 220, "LAK": 238, "HSE06": 2262}, "run_times": ["r²SCAN ground state, with core levels and field gradients, in VASP, 2 runs (168 atoms): 550 to 685 s each on 16 vCPUs (AMD EPYC, Intel Xeon).", "single points with a core hole in r²SCAN, then LAK, then HSE06, in VASP, 2 runs (168 atoms): 2,887 to 2,970 s each on 16 vCPUs (AMD EPYC, Intel Xeon).", "LAK ground state, with core levels and field gradients, in VASP (168 atoms): 846 s on 16 vCPUs (AMD EPYC).", "HSE06 ground state, with core levels and field gradients, in VASP (168 atoms): 3,273 s on 16 vCPUs (Intel Xeon)."]}